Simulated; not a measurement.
{"formula": "CsZnAlF6", "space_group": "Imma", "property": "orbital make-up of the electronic states", "method": {"name": "r²SCAN, with Löwdin's projections of the states", "program": "our DFT code", "known_error": "In our tests on 61 crystals, our DFT code and VASP agreed within 0.05 eV on a centre and 1 point on a share nine times in ten, but another choice of orbitals often changes a share by 10 to 60% of itself, and typically moves a centre by 0.1 eV, or by 0.3 for an early metal's d and 0.7 for a metal's p."}, "notes": ["Our DFT code projects the states on free atoms' orbitals, made orthogonal by Löwdin's method, and our own script averages over energy, so counts and shares are approximate.", "A shell's centre is the mean energy of the middle 80% of its filled states, over all its element's atoms, and its marks are the means around their 10% and 90% points. Its count includes its share of the bonds, so a formally empty shell has one too.", "What a shell has below the lowest energy that is counted, as in the 2s bands of N, O and F, is left out, so its count can be short.", "In our tests against measurement (in arXiv:1505.05245 and arXiv:2007.11150), r²SCAN put the d states of Zn and Cd 1.6 to 3.2 eV too high.", "Energies are from the valence-band top, and states are counted down to −12 eV, or −17 for Cs 5p and Zn 3d. A shell may have gaps between its marks, so its centre is a mean and needn't be a level. Weight in a distant band can pull a mark far out, and the centre too.", "The shares of the highest filled and the lowest empty state are means over any states that are degenerate with them. Those within 0.3 eV can differ, since a flatter band nearby can outweigh that state.", "The empty d shell of Cs isn't projected on, so the other atoms' shares take in part of that weight.", "These states are calculated without spin–orbit coupling, which would split Cs 5p.", "The remaining notes are on the crystal's structure and ground state.", "The gap of a halide in r²SCAN is typically 25 to 35% too narrow, by our tests."], "caution": "Some of these results are doubtful; see the notes after them.", "values": {"filled_shells": {"Cs 5p": {"electrons_per_atom": 5.9, "centre_eV": -5.56, "lower_mark_eV": -5.8, "upper_mark_eV": -4.3}, "Zn 3d": {"electrons_per_atom": 10.0, "centre_eV": -2.85, "lower_mark_eV": -4.6, "upper_mark_eV": -0.8}, "Al 3p": {"electrons_per_atom": 0.5, "centre_eV": -4.74, "lower_mark_eV": -6.1, "upper_mark_eV": -2.6}, "F 2p": {"electrons_per_atom": 5.7, "centre_eV": -3.03, "lower_mark_eV": -5.3, "upper_mark_eV": -1.3}}, "shares_within_0.3_eV_of_the_valence_band_top_percent": {"F 2p": 55, "Zn 3d": 43, "the rest": 2}, "shares_within_0.3_eV_of_the_conduction_band_bottom_percent": {"F 2p": 4, "Al 3p": 1, "the rest": 95}, "shares_of_the_highest_filled_state_percent": {"F 2p": 56, "Zn 3d": 42, "the rest": 2}, "shares_of_the_lowest_empty_state_percent": {"F 2p": 3, "the rest": 97}}, "structure": {"cell": {"a": 7.079, "b": 7.234, "c": 10.142}, "sites": [["Cs", "4e", 0, 0.25, 0.6202], ["Zn", "4a", 0, 0, 0], ["Al", "4c", 0.25, 0.25, 0.25], ["F", "4e", 0, 0.25, 0.2955], ["F", "4e", 0, 0.25, 0.9201], ["F", "16j", 0.2102, 0.0738, 0.1287]], "relaxed_in": "r²SCAN", "starting_structure": "a calculated one from the Alexandria database"}, "ground_state": {"method": "r²SCAN", "program": "our DFT code", "energy_above_hull_meV_per_atom": 0, "magnetic_order": "none"}, "notes_on_the_results": {"notes": ["The highest energy at which Cs 5p holds most of the states is −5.44 eV, with no empty range between that and the next filled states.", "The rest of the states lies in shells that aren't named, such as most elements' outer s, or in no orbital, as between the atoms. At the conduction-band bottom it is so large that the named shells are a poor description. Most metals' empty p shells aren't projected on, so their neighbours' counts and shares take in part of that weight."]}, "run_times": {"this_property": ["Our DFT code, r²SCAN single point with density of states (18 atoms, 5×5×5 k-mesh, 11×11×11 k-mesh for the density of states): 21 s on 16 vCPUs (AMD EPYC)."]}}